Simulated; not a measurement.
{"formula": "La3SiO2N3", "space_group": "Fmm2", "property": "dielectric response", "method": {"name": "r²SCAN perturbation theory, at 0 K", "program": "dft", "known_error": "In our tests against measurements, in r²SCAN, electronic permittivities of main-group and closed-shell compounds were typically 4% too high (65 crystals), and static ones over 40 were from 6 to 130% too high, the largest worst (8, mostly measured at room temperature)."}, "notes": ["The indices and the reflectance, at normal incidence, hold well below the gap and above the vibrations, and the polarisability is by Clausius and Mossotti's relation. A single permittivity is a mean over directions, and the single index and the reflectance follow from the mean electronic permittivity. The principal indices are listed lowest first, and the birefringence is their spread.", "Tensors have x along a and y in the plane of a and b, and a Born tensor is that of the atom at its site's listed position, with a row for each direction of the field. An element's sites are numbered in the structure's order.", "The listed frequencies are harmonic, at Γ and transverse, with each degenerate set given once. Stability away from Γ wasn't calculated.", "The static permittivity is for a cell that keeps its shape, so it leaves out any part from a piezoelectric strain.", "The remaining notes are on the crystal's structure and ground state.", "The gap in r²SCAN is typically 20 to 30% too narrow, by our tests."], "structure": {"cell": {"a": 9.701, "b": 11.125, "c": 9.554}, "sites": [["La", "4a", 0, 0, 0], ["La", "4a", 0, 0, 0.3452], ["La", "8b", 0.25, 0.25, 0.417], ["La", "8d", 0.1783, 0, 0.6773], ["Si", "8c", 0, 0.2477, 0.1804], ["O", "8c", 0, 0.1543, 0.5406], ["O", "8d", 0.2424, 0, 0.4273], ["N", "8c", 0, 0.1511, 0.8174], ["N", "16e", 0.1403, 0.1514, 0.1787]], "relaxed_in": "r²SCAN", "starting_structure": "a calculated one from the Materials Project"}, "values": {"static_permittivity": 56.9, "electronic_permittivity": 6.33, "ionic_permittivity": 50.6, "refractive_index": 2.52, "principal_refractive_indices": [2.502, 2.509, 2.535], "birefringence": 0.034, "reflectance_below_the_gap": 0.186, "electronic_polarisability_Å3_per_formula_unit": 19.7, "static_permittivity_tensor": [[44.7, 0, 0], [0, 85.3, 0], [0, 0, 40.7]], "electronic_permittivity_tensor": [[6.43, 0, 0], [0, 6.26, 0], [0, 0, 6.29]], "born_charges_e": [{"site": "La1", "mean": 4.11, "tensor": [[3.31, 0, 0], [0, 4.25, 0], [0, 0, 4.79]]}, {"site": "La2", "mean": 4.1, "tensor": [[4.17, 0, 0], [0, 3.86, 0], [0, 0, 4.27]]}, {"site": "La3", "mean": 4.11, "tensor": [[4.04, -0.15, 0], [-0.22, 3.92, 0], [0, 0, 4.37]]}, {"site": "La4", "mean": 4.29, "tensor": [[4.76, 0, -0.18], [0, 4.29, 0], [-0.28, 0, 3.82]]}, {"site": "Si", "mean": 3.14, "tensor": [[2.99, 0, 0], [0, 3.76, 0.37], [0, 0.21, 2.68]]}, {"site": "O1", "mean": -2.74, "tensor": [[-2.26, 0, 0], [0, -2.87, -0.51], [0, -0.64, -3.09]]}, {"site": "O2", "mean": -2.92, "tensor": [[-2.99, 0, -0.21], [0, -2.47, 0], [-0.17, 0, -3.29]]}, {"site": "N1", "mean": -3.38, "tensor": [[-3.3, 0, 0], [0, -3.69, 0.82], [0, 0.8, -3.16]]}, {"site": "N2", "mean": -3.31, "tensor": [[-3.48, 0.35, 0.04], [0.44, -3.5, -0.27], [-0.06, -0.16, -2.93]]}], "infrared_active_frequencies_cm-1": [55, 56, 65, 85, 89, 107, 120, 131, 136, 142, 164, 174, 179, 180, 188, 195, 207, 218, 223, 238, 250, 278, 304, 312, 335, 337, 370, 391, 404, 492, 502, 515, 516, 528, 566, 670, 680, 822, 823, 829, 832, 850], "permittivity_that_each_adds": [1.9, 14.6, 6.74, 3.73, 2.25, 0.1, 0.0, 0.04, 0.62, 0.02, 5.53, 0.0, 0.3, 5.25, 1.44, 0.05, 0.1, 1.04, 4.36, 0.06, 0.05, 0.0, 0.07, 0.0, 0.42, 0.35, 0.03, 0.16, 0.03, 0.0, 0.01, 0.15, 0.19, 0.12, 0.0, 0.04, 0.16, 0.25, 0.01, 0.32, 0.02, 0.08], "other_optical_frequencies_cm-1": [45, 128, 148, 174, 184, 307, 430, 524, 773], "highest_polar_longitudinal_frequency_cm-1": 912}, "ground_state": {"method": "r²SCAN", "program": "dft", "energy_above_hull_meV_per_atom": 26, "magnetic_order": "none"}, "notes_on_the_results": {"notes": ["Of the 50.6 that the ions add to the mean permittivity, 14.6 comes from the vibration at 56 cm⁻¹ (kinetic energy 75% La and 21% O), 6.74 from that at 65 cm⁻¹ (82% La and 16% O) and 5.53 from that at 164 cm⁻¹ (36% O, 31% La and 25% N). The lowest vibration that adds 0.1 or more is at 55 cm⁻¹ (77% La and 19% N), and adds 1.90. The polar vibrations' mean frequency, weighted by what each adds and taken over inverse squares, is 78 cm⁻¹.", "The lowest optical vibration's kinetic energy is 98% La, and the highest one's 70% N and 29% Si."]}, "run_times": {"this_property": ["r²SCAN DFPT Γ-point phonons, permittivity and Born charges with their ground state (18 atoms, 4×4×4 k-mesh, further k-points of its own for the field's response): 3.4 min on 4 vCPUs (Intel Xeon 6975P-C).", "r²SCAN DFPT Γ-point phonons with their ground state (18 atoms, 245 k-points): 2.8 min on 16 vCPUs (Intel Xeon).", "Together these used 59 vCPU-minutes."]}}